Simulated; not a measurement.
{"formula": "Na3SiSe4", "space_group": "P2_1/c", "property": "point defect", "of": {"defect": "Cl on Se's site", "site": ["Se", "4e", 0.3362, 0.2341, 0.4431]}, "method": {"name": "HSE06 supercell at one k-point, with the atoms held where r²SCAN+rVV10 left them after a search in PBEsol, and corrected for its size", "program": "VASP 6.6.1, with our DFT code for the band gap and the permittivities, and pydefect 0.10.1 for the correction"}, "notes": ["Only the nearest neighbours are listed, so longer bonds may be left out.", "The remaining notes are on the crystal's structure and ground state.", "The gap in r²SCAN+rVV10 is typically 20 to 30% too narrow, by our tests."], "caution": "Some of these results are doubtful; see the notes after them.", "structure": {"cell": {"a": 7.256, "b": 16.859, "c": 13.624, "beta": 98.96}, "sites": [["Na", "4e", 0.0137, 0.202, 0.2848], ["Na", "4e", 0.0537, 0.5505, 0.7185], ["Na", "4e", 0.2468, 0.0659, 0.5004], ["Na", "4e", 0.2972, 0.6703, 0.9913], ["Na", "4e", 0.4278, 0.6118, 0.4788], ["Na", "4e", 0.4272, 0.1727, 0.7675], ["Si", "4e", 0.1128, 0.2243, 0.0277], ["Si", "4e", 0.3923, 0.5265, 0.231], ["Se", "4e", 0.058, 0.1812, 0.6365], ["Se", "4e", 0.1403, 0.6808, 0.5753], ["Se", "4e", 0.139, 0.5662, 0.1266], ["Se", "4e", 0.1975, 0.1077, 0.1177], ["Se", "4e", 0.3233, 0.0323, 0.8674], ["Se", "4e", 0.3362, 0.2341, 0.4431], ["Se", "4e", 0.4072, 0.5431, 0.8469], ["Se", "4e", 0.4791, 0.1512, 0.2202]], "relaxed_in": "r²SCAN+rVV10", "starting_structure": "a calculated one from the Materials Project"}, "values": {"host_band_gap_eV": 2.73, "stable_charges": null, "transition_levels": [{"charges": "+1/-1", "above_valence_band_eV": null, "below_conduction_band_eV": null}]}, "ground_state": {"method": "r²SCAN+rVV10", "program": "our DFT code", "energy_above_hull_meV_per_atom": 1, "magnetic_order": "none"}, "notes_on_the_results": {"notes": ["Charges from +1 to −1 were calculated, in a supercell of 128 atoms whose images lie 14.4 Å apart. There, at one mean-value k-point, away from Γ, VASP relaxed 13 defect structures with PBEsol, and then, with r²SCAN+rVV10, the best at each charge that the defect held. A relaxation stops, often at its first step in the second functional, once it is predicted to gain under 4 meV more in the first or 8 meV in the second, and that gain is counted. One that runs out of steps may have up to 50 meV left. The size correction (after Kumagai and Oba) uses a static permittivity of 8.1 to 8.5 by axis. Of three sites it is on the one that is lowest at a charge of +1, by 0.02 and 0.63 eV in PBEsol. Its other charges were started only there, and on another site its levels may differ. Of the eight sites that Se has, only three were calculated.", "VASP then ran HSE06 on three of the defect's structures and on the perfect cell, with the atoms held. Those are the states that were stable in r²SCAN or might become so, and the hybrid hasn't tested any other charge. The valence-band top is the perfect cell's highest level, moved by r²SCAN's step from its k-point to the true top, and the gap of 2.7 eV is HSE06's by our DFT code.", "The study in r²SCAN has these doubts. At a charge of −1, but for the move of the conduction-band bottom to HSE06's, electrons are bound hardly more deeply than in the perfect crystal, if at all, and may lie on the host. So that charge isn't counted. Whether a charge more negative than +1 is stable isn't known, since that turns on an energy that this method can't give. The hybrid ran only on its structures, so a level beside a charge of −1 isn't settled here either.", "As the Fermi level rises through the gap, the defect's charge seems to go from +1 to −1. (+1/−1) isn't settled, and came out 1.38 eV above the valence-band top and 1.36 eV below the conduction-band bottom. It takes more than one electron at once (negative U), and there the charge 0 lies 0.16 eV higher.", "Counting from the valence-band top, the study from r²SCAN+rVV10's energies, in the same gap, has (+1/−1) at 1.26 eV. Not all of that study's levels are settled.", "At a charge of +1, it has 1 Si at 2.19 Å, where Se had 1 Si at 2.24 Å. At a charge of −1, it has 1 Si at 2.28 Å, where Se had 1 Si at 2.24 Å, and lies 0.3 Å off the site, and one Na atom has moved 1.3 Å off its site.", "HSE06 often makes so wide a gap too narrow, by a few tenths of an eV or, in the widest, by over 2 eV, so levels may lie further from one edge or both than is given, and one just inside the true gap may be missed."], "on_the_method": {"known_error": "Twenty donors' levels were 0.13 eV from measured ones on average, but the eight deeper than 0.1 eV were 0.3 off and the worst 1.2."}}, "run_times": {"this_property": ["Our DFT code, r²SCAN single point, 2 runs (64 atoms): 12 s (8 k-points) and 80 s (36 k-points) on 16 vCPUs.", "Our DFT code, r²SCAN single point with band energies, 3 runs (64 atoms): from 56 s (16 k-points, bands at 4 k-points) to 1.8 min (8 k-points, bands at 34 k-points) on 16 vCPUs (Intel Xeon), summing to 4.2 min.", "Our DFT code, HSE06 single point with band energies (64 atoms, 3 k-points, bands at 2 k-points): 11 min on 32 vCPUs (Intel Xeon).", "Our DFT code, r²SCAN DFPT Γ-point phonons, permittivity and Born charges with their ground state (64 atoms, 12 k-points, further k-points of its own for the field's response): 11 min on 16 vCPUs (AMD EPYC).", "pydefect, finite-size charge corrections, 14 runs: 2 to 4 s each on 4 vCPUs, summing to 36 s.", "Its runs, timed or not, include those on the perfect crystal, and the semilocal search for the defect's structures."]}}